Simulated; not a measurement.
{"material": "P4/mmm TaRu(101) on P4/mmm TiAlN₂(001) [rock salt (100)]", "family": "joints between two conductors", "design": {"substrate": "TiAlN2", "film": "TaRu", "fit": 1}, "method": "One abrupt interface between two stoichiometric slabs in vacuum, at 0 K, with the film strained to the substrate. Indices are on the axes of each space group's standard setting. Each crystal was relaxed beforehand in r²SCAN+rVV10 in VASP. The learned potential PET-MAD ranked its faces and endings, and with D3 chose the arrangement, and but for magnetic metals and some other magnets set the film's thinning and inner displacements and each slab's far face, which DFT holds as they are. r²SCAN+rVV10 in our DFT code (PAW, 480 eV, dipole correction) relaxed up to 6 Å on each side of the interface, and the same atoms of each slab alone, for up to three pairs of endings. The values are those of the pair with the highest work of separation less the cost of its two cuts, which is the potential's less what the bare slabs gain in DFT.", "check_against_measurements": {"summary": "The works were compared with published values for 30 pairs. The 6 pairs of solid elements, whose values rest on estimated surface energies, were 0.27 J/m² off (root mean square), but the 24 of a metal on a carbide, nitride or boride, mostly measured as liquid drops and then raised by 28% (the median by which the solid metals' calculated surface energies exceed their liquids' measured surface tensions), were 1.3 J/m² too high on average, and their differences hardly beat predicting none (1.15 against 1.26 J/m²). The work functions of 41 faces, nearly all of elements, were 0.31 eV off, and 0.11 eV too low on average. Works between other compounds, and the distance, are unchecked. About a fifth of the library was added after this comparison: most of its magnets, ordered alloys and semimetals, every crystal of over 24 atoms, and those with Pr, Nd or a noble gas.", "properties": {"work of separation": {"bar": "missed, with an error in a change of 1.18 J/m², against a bar of 0.45 and 1.44 for predicting no change", "least_change_taken_as_resolved": "1.45 J/m²"}, "contact potential": {"bar": "missed, with an error in a change of 0.41 eV, against a bar of 0.30 and 0.82 for predicting no change", "least_change_taken_as_resolved": "0.45 eV"}}}, "warnings": ["Under this face, TiAlN₂'s ordered cell has planes with unlike shares of Al and Ti, where a random alloy's are alike. So its bare levels and the values belong to this ordering and ending, and needn't be the alloy's.", "TiAlN₂ is a small ordered cell, which stands for a crystal whose mixed atoms are usually disordered.", "Nothing tests how far the two crystals would react in time, or whether this interface could be grown. Other faces, endings or oxygen contents can give very different values."], "substrate": {"formula": "TiAlN2", "space_group": "P4/mmm", "lattice_lengths_A": [2.923, 2.923, 4.207], "face": "(001)", "cells_in_the_ending": 1, "outer_planes_before_relaxing": "TiN, AlN at 2.1 Å", "on_the_relaxed_bare_face": "each element's outermost atom lies at a depth of 0.0 Å for N, 0.0 Å for Ti and 2.1 Å for Al", "bare_work_function_eV": 1.64}, "film": {"formula": "TaRu", "space_group": "P4/mmm", "lattice_lengths_A": [3.042, 3.042, 3.378], "face": "(101)", "cells_in_the_ending": 1, "outer_planes_before_relaxing": "TaRu, TaRu at 2.3 Å", "on_the_relaxed_bare_face": "each element's outermost atom lies at a depth of 0.0 Å for Ta and 0.2 Å for Ru", "note": "The lattice lengths are the unstrained crystal's, and the bare levels the strained film's.", "bare_work_function_eV": 4.79}, "fit": "2 cells of TaRu(101) on 3 of TiAlN₂(001), with [010] along [100], in 25.6 Å² and 60 atoms; the film is strained by −3.5% and −3.9% in the plane and +4.0% along its normal", "values": {"work_of_separation_J_per_m2": 3.61, "shortest_distance_across_A": 2.33, "contact_potential_eV": 3.15}, "standard_errors": {}, "definitions": {"work_of_separation_J_per_m2": "The energy to part the interface into two relaxed slabs, with the film still strained.", "shortest_distance_across_A": "The shortest distance between an atom of the substrate and one of the film.", "contact_potential_eV": "The film's work function less the substrate's, on the bare faces that join."}, "search": ["the learned potential PET-MAD, with D3's dispersion, relaxed 32 placings of 2 pairs of endings, and has a work of separation of 3.86 J/m² for this one", "TiAlN₂ ends, before relaxing and in one cell of its face, in TiN, AlN at 2.1 Å", "TaRu ends, before relaxing and in one cell of its face, in TaRu, TaRu at 2.3 Å", "TiAlN₂'s indices are on its ordered cell's axes, and its (001) is the (100) face of its parent rock salt"], "other_endings": ["in the same DFT with TiAlN₂ ending in AlN, TiN at 2.1 Å, which ranks 0.44 J/m² behind: contact potential +2.22 eV and work of separation 3.17 J/m², with a bare work function of 2.57 eV for TiAlN₂ and Ta–N nearest across (its joined cell's furthest atom, of Ru, moved 0.49 Å)"], "bonding": "shortest distance across 2.33 Å (Ta–N, the film's atom first); contacts within 1.17 times their covalent radii and 0.7 Å of both atoms' shortest: Ta–N 7.8 per nm² at 2.33 Å, Ru–Ti 11.7 per nm² at 2.55–2.92 Å, Ta–Ti 15.6 per nm² at 2.88 Å", "structure": {"cell_A": [[2.923, 0.0, 0.0], [0.0, 8.77, 0.0], [0.0, 0.0, 38.4]], "symbols": "Al N Ti N Al N Ti N Al N Ti N Al N Ti N Al N Ti N Al N Ti N Al N Ti N Al N Ti N Al N Ti N Ta Ru Ta Ru Ta Ru Ta Ru Ta Ru Ta Ru Ta Ru Ta Ru Ta Ru Ta Ru Ta Ru Ta Ru", "substrate_atoms": 36, "positions_from_the_learned_potential_A": [[2.92, 0.0, 6.9], [1.46, 1.46, 6.81], [1.46, 1.46, 8.97], [2.92, 8.77, 8.97], [0.0, 0.0, 11.05], [1.46, 1.46, 11.05], [1.46, 1.46, 13.15], [0.0, 0.01, 13.11], [0.0, 0.03, 15.32], [1.46, 1.46, 15.26], [1.47, 1.46, 17.65], [0.0, 8.73, 17.35], [2.92, 2.93, 6.9], [1.46, 4.39, 6.81], [1.46, 4.38, 8.97], [2.92, 2.92, 8.97], [0.0, 2.92, 11.05], [1.46, 4.39, 11.05], [1.46, 4.35, 13.15], [0.0, 2.91, 13.1], [0.0, 2.89, 15.32], [1.46, 4.33, 15.16], [1.46, 4.47, 17.3], [0.0, 2.96, 17.36], [2.92, 5.85, 6.9], [1.46, 7.31, 6.81], [1.46, 7.31, 8.97], [2.92, 5.85, 8.97], [0.0, 5.85, 11.05], [1.46, 7.31, 11.05], [1.46, 7.34, 13.15], [0.0, 5.85, 13.12], [0.0, 5.85, 15.14], [1.46, 7.37, 15.16], [1.46, 7.22, 17.29], [0.0, 5.85, 17.01], [0.01, 0.36, 31.59], [1.48, 2.54, 31.34], [0.01, 2.56, 29.17], [1.47, 0.34, 29.31], [0.01, 0.85, 26.84], [1.47, 3.05, 26.84], [0.01, 3.63, 24.54], [1.47, 1.41, 24.43], [0.01, 1.46, 22.27], [1.47, 3.67, 22.13], [0.0, 3.55, 19.6], [1.47, 1.45, 20.18], [0.01, 4.74, 31.59], [1.48, 6.92, 31.34], [0.01, 6.94, 29.17], [1.47, 4.72, 29.31], [0.01, 5.24, 26.84], [1.47, 7.43, 26.84], [0.01, 7.95, 24.53], [1.47, 5.81, 24.31], [0.01, 5.84, 22.03], [1.47, 8.02, 22.14], [0.0, 8.13, 19.6], [1.47, 5.84, 19.93]], "relaxed_positions_A": [[2.92, 0.0, 6.9], [1.46, 1.46, 6.81], [1.46, 1.46, 8.97], [2.92, 8.77, 8.97], [0.0, 0.0, 11.05], [1.46, 1.46, 11.05], [1.46, 1.46, 13.16], [-0.0, 0.01, 13.12], [-0.0, 0.03, 15.39], [1.46, 1.46, 15.32], [1.46, 1.46, 17.73], [0.0, 8.73, 17.44], [2.92, 2.93, 6.9], [1.46, 4.39, 6.81], [1.46, 4.38, 8.97], [2.92, 2.92, 8.97], [0.0, 2.92, 11.05], [1.46, 4.39, 11.05], [1.46, 4.35, 13.16], [-0.0, 2.91, 13.12], [-0.0, 2.89, 15.39], [1.46, 4.33, 15.21], [1.46, 4.47, 17.38], [0.0, 2.96, 17.44], [2.92, 5.85, 6.9], [1.46, 7.31, 6.81], [1.46, 7.31, 8.97], [2.92, 5.85, 8.97], [0.0, 5.85, 11.05], [1.46, 7.31, 11.05], [1.46, 7.34, 13.16], [-0.0, 5.85, 13.15], [-0.0, 5.85, 15.19], [1.46, 7.37, 15.21], [1.46, 7.22, 17.37], [-0.0, 5.85, 17.08], [0.0, 0.65, 31.66], [1.47, 2.83, 31.41], [0.0, 2.84, 29.25], [1.46, 0.63, 29.38], [-0.0, 1.14, 26.91], [1.46, 3.34, 26.91], [-0.0, 3.63, 24.6], [1.46, 1.4, 24.59], [-0.0, 1.45, 22.36], [1.46, 3.65, 22.25], [-0.0, 3.57, 19.69], [1.46, 1.46, 20.27], [0.0, 5.03, 31.66], [1.47, 7.21, 31.41], [0.0, 7.23, 29.25], [1.46, 5.01, 29.38], [-0.0, 5.53, 26.91], [1.46, 7.72, 26.91], [-0.0, 7.93, 24.58], [1.46, 5.81, 24.44], [-0.0, 5.83, 22.08], [1.46, 8.02, 22.25], [-0.0, 8.13, 19.68], [1.46, 5.85, 19.95]], "largest_force_eV_per_A": 0.054}, "run_times": ["structure search with the learned potential PET-MAD and D3 (60 atoms): 107 s on 16 vCPUs (Intel Xeon).", "r²SCAN+rVV10 relaxation of a slab in our DFT code, 5 runs (24 to 60 atoms): 46 to 268 s each on 16 vCPUs (Intel Xeon).", "r²SCAN+rVV10 single point of a slab in our DFT code, 5 runs (24 to 60 atoms): 27 to 154 s each on 16 vCPUs (Intel Xeon)."]}